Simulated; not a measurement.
{"formula": "Zn2InSb2", "space_group": "P-3m1", "property": "relaxed structure and formation energy", "method": {"name": "r²SCAN+rVV10", "program": "dft"}, "notes": ["A learned potential took the relaxation's first steps, and DFT finished it. No distortion of lower symmetry was looked for, except any that an order of spins or orbitals brings, so the crystal may be unstable against one.", "The values with spin–orbit coupling rest on a further run, with no atom moved. All the others leave it out.", "The hull is built from a list of measured and predicted phases of these elements, in the same method. Most of those were relaxed by a learned potential and then loosely by DFT, which in a few left the potential's cell as it was.", "The states at the Fermi level are averaged over about 0.1 eV.", "The formation energy is relative to hcp Zn, fcc In and rhombohedral Sb."], "caution": "Some of these results are doubtful; see the notes after them.", "values": {"formation_energy_eV_per_atom": -0.035, "energy_above_hull_meV_per_atom": 68, "cohesive_energy_eV_per_atom": 2.36, "band_gap_eV": 0.0, "states_at_fermi_level_per_eV_per_atom": 0.32, "unenhanced_sommerfeld_coefficient_mJ_per_K2_per_mol_of_atoms": 0.76, "density_g_per_cm3": 6.63, "volume_Å3_per_atom": 24.5, "magnetic_order": "none", "formation_energy_with_spin_orbit_eV_per_atom": -0.035, "band_gap_with_spin_orbit_eV": 0.0, "states_at_fermi_level_with_spin_orbit_per_eV_per_atom": 0.31, "dimensions_of_bonding": 3, "is_polar": false, "nearest_neighbours_Å": {"Zn–Sb": 2.73, "In–Sb": 3.11}, "neighbours": {"Zn": "4 Sb (3 at 2.73 and 1 at 2.74 Å) and 3 Zn at 3.02 Å", "In": "6 Sb at 3.11 Å [octahedron]", "Sb": "4 Zn (3 at 2.73 and 1 at 2.74 Å) and 3 In at 3.11 Å"}, "shortest_distances_of_other_pairs_Å": {"Zn–In": 3.84}, "lowest_mixture_of_other_formulas": [{"formula": "InSb", "space_group": "F-43m", "share_of_atoms": 0.4, "formation_energy_eV_per_atom": -0.201, "structure_is_from": "the Materials Project"}, {"formula": "ZnSb", "space_group": "Pbca", "share_of_atoms": 0.4, "formation_energy_eV_per_atom": -0.055, "structure_is_from": "the Materials Project"}, {"formula": "Zn", "share_of_atoms": 0.2}], "energy_above_that_mixture_meV_per_atom": 68}, "structure": {"cell": {"a": 4.346, "c": 7.489}, "sites": [["Zn", "2d", "1/3", "2/3", 0.3883], ["In", "1a", 0, 0, 0], ["Sb", "2d", "1/3", "2/3", 0.7541]], "relaxed_in": "r²SCAN+rVV10", "before_relaxation": {"source": "a calculated one from the Alexandria database", "space_group": "P-3m1", "cell": {"a": 4.4, "c": 7.722}, "sites": [["Zn", "2d", "1/3", "2/3", 0.3868], ["In", "1a", 0, 0, 0], ["Sb", "2d", "1/3", "2/3", 0.7503]]}}, "notes_on_the_results": {"notes": ["In a separate calculation of its elastic constants at 0 K, a strain lowered the structure's energy, so it came out mechanically unstable. These values are for it undistorted.", "Another structure of this formula, one built by analogy in space group I4cm, lies 77 meV per atom above the crystal.", "No lower state came from starting with parallel or opposed spins."], "on_the_method": {"known_error": "On compounds with a large volume per atom in our tests, it missed measured formation enthalpies by 0.06 eV per atom and volumes by 1.7% on average. Its competing phases and elements may have used any of our builds. Put on one zero, their energies agreed within 0.13 meV per atom in nine of ten, but about one magnetic run in fifty ended in another state."}}, "run_times": {"relaxation_and_ground_state": ["The learned potential PET-MAD, first guess at the structure, which DFT may not use (5 atoms): 11 s on 4 vCPUs (AMD EPYC).", "r²SCAN+rVV10 single point, 8 runs (5 atoms): from 6 s (8×8×8 k-mesh, light settings) to 13 s (320 k-points, spin-polarised, light settings) on 4 vCPUs (Intel Xeon), summing to 76 s.", "r²SCAN+rVV10 single point, 3 runs (10 atoms, spin-polarised, light settings): from 4 s (160 k-points) to 10 s (256 k-points) on 16 vCPUs, summing to 22 s.", "r²SCAN+rVV10 relaxation (5 atoms, 375 k-points, 5 steps): 12 s on 4 vCPUs (Intel Xeon).", "r²SCAN+rVV10 single point with band energies (5 atoms, 450 k-points, bands at 237 k-points): 8 s on 16 vCPUs (Intel Xeon).", "r²SCAN+rVV10 single point with density of states (5 atoms, 196 k-points, 1,568-point k-mesh for the density of states): 8 s on 4 vCPUs (Intel Xeon).", "r²SCAN+rVV10+SOC single point with density of states (5 atoms, 196 k-points, 1,568-point k-mesh for the density of states): 15 s on 16 vCPUs (Intel Xeon).", "Together these used 19 vCPU-minutes."]}}